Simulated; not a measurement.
{"formula": "Fe3PdAs8", "space_group": "P2/m", "property": "electric field gradients and quadrupole couplings", "method": {"name": "r²SCAN", "program": "dft", "known_error": "In our tests on 74 crystals, none a known magnet or with a U, 83 quadrupole couplings lay typically 10% from the measured ones, but small ones can be far off, and in four salts with nearly degenerate d orbitals Fe's Mössbauer splittings were mostly 1.6 to 3 times too large."}, "notes": ["The gradients are for atoms at rest. Vzz is the tensor's principal value of largest size. A coupling is the size of eQVzz/h, for the isotope's tabulated quadrupole moment Q (Stone, IAEA, INDC(NDS)-0833, 2021). A site's number counts its element's sites in the structure's order.", "The gradients are those of the magnetic state, whose order, uneven filling of the orbitals or slight distortion can give a site a gradient or an asymmetry that the structure's symmetry forbids. Where it makes a site's atoms differ, the largest is given. An NQR line leaves out the hyperfine field of that order, which would split it.", "The remaining notes are on the crystal's structure and ground state.", "r²SCAN puts the magnetic metals Cr, Fe and Co too low in energy beside many of their compounds, so one that has been made can seem unstable, most of all where that element is among its competing phases.", "r²SCAN can give a metal moments that are too large, or that the real one lacks, and can choose the wrong order."], "caution": "Some of these results are doubtful; see the notes after them.", "values": {"sites": {"Fe1": {"Vzz_1e21_V_per_m2": -4.55, "asymmetry": 0.49}, "Fe2": {"Vzz_1e21_V_per_m2": 6.19, "asymmetry": 0.8}, "Pd": {"Vzz_1e21_V_per_m2": null}, "As1": {"Vzz_1e21_V_per_m2": -12.1, "asymmetry": 0.06, "Vzz_axis": "at 42° to its shortest bond (to Fe)", "isotope": "75As", "quadrupole_coupling_size_MHz": 91.1, "highest_NQR_line_MHz": 45.6}, "As2": {"Vzz_1e21_V_per_m2": -18.1, "asymmetry": 0.01, "Vzz_axis": "at 45° to its shortest bond (to Fe)", "isotope": "75As", "quadrupole_coupling_size_MHz": 136, "highest_NQR_line_MHz": 68.2}, "As3": {"Vzz_1e21_V_per_m2": -16.3, "asymmetry": 0.15, "Vzz_axis": "at 17° to its shortest bond (to Fe)", "isotope": "75As", "quadrupole_coupling_size_MHz": 122, "highest_NQR_line_MHz": 61.5}, "As4": {"Vzz_1e21_V_per_m2": -16.9, "asymmetry": 0.56, "Vzz_axis": "towards a neighbouring Fe", "isotope": "75As", "quadrupole_coupling_size_MHz": 127, "highest_NQR_line_MHz": 66.9}}}, "structure": {"cell": {"a": 5.251, "b": 3.048, "c": 12.075, "beta": 90.11}, "sites": [["Fe", "1a", 0, 0, 0], ["Fe", "2n", 0.497, 0.5, 0.7522], ["Pd", "1c", 0, 0, 0.5], ["As", "2m", 0.1827, 0, 0.6935], ["As", "2m", 0.1905, 0, 0.1802], ["As", "2n", 0.3181, 0.5, 0.9329], ["As", "2n", 0.3396, 0.5, 0.4258]], "relaxed_in": "r²SCAN", "starting_structure": "a calculated one, made by putting other elements into a structure from the Materials Project or the Crystallography Open Database and relaxing it with the learned potential PET-OMat"}, "ground_state": {"method": "r²SCAN", "program": "dft", "energy_above_hull_meV_per_atom": 8, "magnetic_order": "ferrimagnetic", "kind_of_order_is_decided_in_this_method": false}, "notes_on_the_results": {"notes": ["In 10²¹ V/m², Vzz comes out as −3.93 (asymmetry 0.77) at Pd. That isn't given as a value, since it's what is left of large parts that cancel, on which our codes have disagreed.", "By Löwdin's projections, As2's p orbital along the axis of Vzz holds 1.32 electrons, and the two across it 1.07 each on average; As3's p orbital along the axis of Vzz holds 1.30 electrons, and the two across it 1.08 each on average; As4's p orbital along the axis of Vzz holds 1.27 electrons, and the two across it 1.05 each on average. These counts move charge from anions to cations, so they compare only between sites with like neighbours, and to about 0.03 electron. In our tests such counts followed large changes of a gradient, but not always those of about 10%.", "At Fe1 and Fe2, a coarser mesh of k-points may change the gradient by up to a quarter, or by 0.04 × 10²¹ V/m² where it is small.", "Where the asymmetry is near 1, Vzz's sign and axis say little."]}, "run_times": {"this_property": ["r²SCAN single point with electric field gradients, 2 runs (12 atoms, spin-polarised): 85 s (432 k-points) and 4.2 min (936 k-points) on 16 vCPUs (AMD EPYC).", "r²SCAN single point (12 atoms, 448 k-points, spin-polarised): 1.9 min on 16 vCPUs (AMD EPYC).", "Together these used 2.0 vCPU-hours."]}}